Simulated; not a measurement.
{"material": "amorphous SiO₂/largely crystalline HfO₂ with an oxide layer of 50% Ba and 50% Nd", "family": "dipole layers between amorphous silica and largely crystalline hafnia", "design": {"dopant": "Ba", "codopant": "Nd", "share": 50}, "added_cations_1e14_per_cm2": {"Ba": 3.63, "Nd": 3.63}, "method": "Learned potentials made this structure. NEP89 quenched the two films, and PET-MAD relaxed them, and then, with every mass set to 25 u, melted the middle of the stack at 5000 K, held it at 3200 K for 4.5 ps, cooled it to 1400 K in 9 ps and then to 100 K, and relaxed it. r²SCAN in our DFT code at 500 eV (PAW, Γ point, dipole correction) then relaxed it for up to 12 steps, towards 0.12 eV/Å. Atoms tagged 0 stayed where the potentials put them, and those tagged 2 moved as one body. The undoped stacks' and crystalline oxides' values were calculated beforehand in our DFT code, with the same PAW files. A threshold shift is the vacuum step of a blank, which is the same stack with a layer of HfO₂, less this stack's. The learned potential is poor for open 4f shells, so it melted La in place of Nd, and only the DFT relaxation tells the two apart. There Nd is trivalent, with its 4f electrons held in the core, so their levels are left out of the gap.", "check_against_measurements": "This method missed its check: for six elements, differences between mean shifts were 0.32 V off, where 0.25 was allowed and predicting no change gives 0.44. That supports a large change's direction, and not its size. The other quantities are unchecked. No measured shift was compared for Ba. No measured shift was compared for Nd.", "limits": "There is no silicon channel, gate metal or fixed charge, and the layer was put at the interface by hand. The potentials have no explicit long-range electrostatics. PET-MAD's energies favour large dipoles more than r²SCAN's do, so it probably exaggerates differences between layers. The slab's free faces can set its gap. The melt's height is fixed by an assumed volume for each oxide, which the added thickness mostly repeats.", "note": "This is one small glass. Its step scatters from glass to glass by 0.6 to 1.2 V, depending on the layer, so only the mean of many is a prediction. A state's shares are as our DFT code divides it among the atoms, and another division would give other shares.", "caution": "Some of these results are doubtful; see the notes after them.", "zero_of_the_shifts": "The blank only adds HfO₂ to HfO₂, which should shift nothing, yet its vacuum step lies 0.26 ± 0.05 V from that of the stack with no layer, for an unknown cause. So the zero of these shifts is unsure by about that much, and those from the blank were mostly more negative than the measured ones.", "threshold_shift_of_all_cells_V": {"mean": -1.04, "standard_error": 0.076, "cells": 128, "mean_from_the_stack_with_no_layer": -0.775}, "r2SCAN": {"vacuum_step_hafnia_less_silica_eV": 0.569, "slab_gap_eV": 3.57, "highest_filled_state_shares": {"O": 0.95, "Si": 0.0, "Hf": 0.05, "Ba": 0.0, "Nd": 0.0}, "lowest_empty_state_shares": {"O": 0.66, "Si": 0.19, "Hf": 0.03, "Ba": 0.08, "Nd": 0.04}, "threshold_shift_V": -1.365, "largest_force_left_eV_per_angstrom": 0.064, "dopants": {"Ba": {"effective_coordination_number": 5.56, "oxygen_bond_angstrom": 2.755, "share_of_its_oxygens_on_Si": 0.59, "share_of_its_oxygens_on_Hf": 0.55}, "Nd": {"effective_coordination_number": 5.67, "oxygen_bond_angstrom": 2.405, "share_of_its_oxygens_on_Si": 0.43, "share_of_its_oxygens_on_Hf": 0.74}}, "Si_O_Si_bridges": 41, "oxygens_on_one_Si": 15, "O_O_bonds": 0}, "structure_from_the_learned_potentials": {"cell_angstrom": [10.5, 10.5, 29.0], "elements": "O Si O O Si O O O Si O O O Si Si O O Si O O Si Si Si O O O O O O O Si Si O O Si O Si Si O Si O O O O O O O Si O O Si O Si O Si O Si O O O Si O O O Si O O Si Si O O O O O O Hf O O Hf O Hf O Hf O O Hf O O O O O O Hf O O Hf Hf O O Hf O Hf O O O O O O Hf Hf Hf O Hf O Hf Hf O Hf O O O O Hf O O O Hf Hf O O Hf O O O Hf O O Hf O O O Hf O O O Ba Ba Ba Nd Nd O O O O O O Ba O Nd O Nd O O", "tags": "111010011110011110000000011011011100110100001000111110100110100100001011222122221211212122112121111122112111112221121122112212211222121112221221111111111111111111", "positions_angstrom": [[2.552, 9.874, 10.917], [9.741, 8.316, 11.826], [5.902, 6.062, 8.932], [5.727, 4.44, 7.092], [5.925, 8.225, 10.891], [9.86, 3.636, 5.692], [4.069, 10.345, 7.43], [7.278, 7.791, 10.065], [8.363, 1.172, 16.681], [6.86, 3.83, 9.483], [5.903, 7.583, 12.356], [3.89, 1.062, 5.088], [5.192, 7.603, 5.876], [5.905, 0.918, 10.832], [9.897, 6.648, 11.736], [3.198, 5.813, 8.968], [1.632, 6.361, 9.098], [2.062, 2.992, 5.441], [9.553, 6.292, 5.85], [6.739, 4.906, 8.249], [4.602, 10.347, 5.885], [10.162, 10.208, 6.318], [0.714, 2.523, 7.628], [4.682, 3.587, 5.004], [3.867, 2.398, 7.346], [5.07, 10.389, 14.876], [0.939, 5.239, 10.089], [0.279, 1.008, 5.52], [8.992, 2.373, 9.034], [8.407, 8.555, 9.177], [3.622, 2.554, 5.727], [1.696, 7.784, 9.883], [4.839, 1.525, 11.85], [4.404, 0.649, 16.146], [6.201, 0.14, 6.053], [4.479, 6.776, 8.72], [2.133, 8.296, 11.502], [0.505, 1.13, 10.038], [4.22, 1.172, 8.372], [2.996, 1.407, 9.404], [7.399, 4.626, 5.116], [4.439, 8.884, 5.178], [8.222, 4.952, 7.563], [5.248, 6.187, 5.081], [5.548, 1.227, 9.245], [1.017, 6.368, 7.557], [5.783, 4.693, 5.499], [9.318, 7.638, 8.185], [0.726, 8.84, 12.242], [0.726, 5.674, 11.686], [2.059, 1.743, 11.872], [2.022, 0.838, 10.548], [8.704, 8.642, 12.971], [8.778, 4.847, 6.016], [6.01, 9.835, 11.086], [7.301, 9.563, 6.555], [8.658, 9.953, 5.777], [9.74, 2.05, 16.317], [3.303, 8.464, 12.73], [10.303, 7.266, 6.941], [7.377, 1.601, 10.955], [10.142, 0.188, 7.872], [4.367, 7.405, 7.246], [8.024, 2.937, 10.225], [7.586, 9.566, 8.158], [0.325, 8.695, 6.287], [10.347, 1.604, 8.639], [0.586, 2.57, 6.012], [8.726, 3.702, 11.423], [6.732, 8.081, 6.153], [9.397, 9.05, 10.379], [4.609, 7.865, 9.944], [8.708, 9.507, 21.982], [5.209, 6.784, 22.181], [1.71, 8.258, 23.567], [7.039, 5.541, 20.351], [3.451, 1.863, 23.991], [10.456, 0.422, 22.461], [5.202, 4.255, 21.984], [10.456, 5.671, 22.468], [10.219, 4.944, 15.49], [5.211, 8.258, 23.571], [9.992, 3.659, 18.564], [10.123, 8.16, 19.35], [6.957, 0.42, 22.468], [3.401, 6.005, 20.334], [6.955, 1.86, 23.996], [8.554, 0.14, 17.916], [10.459, 9.554, 23.934], [1.707, 6.784, 22.179], [8.449, 5.86, 17.885], [8.665, 6.623, 19.727], [1.705, 1.534, 22.175], [7.17, 0.458, 20.328], [8.703, 3.007, 23.572], [1.669, 10.462, 19.422], [2.524, 8.612, 19.159], [1.8, 1.797, 18.503], [6.487, 6.391, 16.66], [4.509, 2.265, 15.995], [1.703, 3.006, 23.568], [6.962, 9.554, 23.944], [1.728, 3.516, 16.662], [7.475, 8.243, 19.715], [3.458, 7.114, 23.991], [1.492, 5.905, 18.238], [3.45, 0.297, 20.314], [1.258, 1.413, 16.553], [4.057, 6.632, 13.557], [5.247, 2.745, 17.842], [10.455, 1.859, 23.992], [3.457, 5.671, 22.466], [8.708, 6.784, 22.18], [5.145, 5.209, 19.485], [1.643, 6.986, 19.852], [8.706, 1.537, 22.178], [1.392, 4.225, 14.76], [5.427, 6.959, 18.413], [3.461, 9.556, 23.942], [10.46, 7.112, 23.995], [0.819, 10.196, 17.495], [8.728, 9.789, 19.722], [5.214, 9.505, 21.986], [5.207, 1.533, 22.182], [5.697, 4.647, 17.522], [8.71, 8.258, 23.568], [6.956, 5.67, 22.469], [10.436, 5.833, 20.42], [7.736, 7.893, 16.181], [3.456, 0.42, 22.465], [6.946, 4.302, 23.945], [1.713, 9.505, 21.981], [7.477, 2.468, 17.285], [5.203, 3.008, 23.57], [3.673, 3.755, 18.803], [10.386, 0.403, 20.328], [1.616, 3.903, 18.564], [8.697, 4.257, 21.987], [6.96, 7.11, 23.996], [1.703, 4.255, 21.985], [8.909, 4.15, 16.773], [10.448, 4.302, 23.941], [3.452, 4.305, 23.942], [1.359, 2.148, 14.507], [3.659, 3.786, 11.014], [10.347, 7.864, 16.666], [9.947, 1.781, 12.768], [8.215, 2.787, 19.991], [6.935, 9.062, 14.437], [2.679, 5.682, 14.646], [4.829, 5.124, 12.649], [4.993, 0.437, 17.656], [6.099, 3.166, 19.608], [2.832, 0.273, 15.847], [0.747, 4.441, 12.716], [7.479, 5.473, 13.004], [2.079, 6.575, 11.992], [3.294, 0.351, 13.355], [5.381, 6.993, 15.038], [5.101, 9.263, 19.53], [7.484, 4.924, 15.58], [7.948, 0.494, 15.302]]}, "structure_after_r2SCAN": {"cell_angstrom": [10.5, 10.5, 29.0], "elements": "O Si O O Si O O O Si O O O Si Si O O Si O O Si Si Si O O O O O O O Si Si O O Si O Si Si O Si O O O O O O O Si O O Si O Si O Si O Si O O O Si O O O Si O O Si Si O O O O O O Hf O O Hf O Hf O Hf O O Hf O O O O O O Hf O O Hf Hf O O Hf O Hf O O O O O O Hf Hf Hf O Hf O Hf Hf O Hf O O O O Hf O O O Hf Hf O O Hf O O O Hf O O Hf O O O Hf O O O Ba Ba Ba Nd Nd O O O O O O Ba O Nd O Nd O O", "tags": "111010011110011110000000011011011100110100001000111110100110100100001011222122221211212122112121111122112111112221121122112212211222121112221221111111111111111111", "positions_angstrom": [[2.593, 9.907, 10.812], [9.788, 8.392, 11.778], [5.913, 6.083, 8.899], [5.727, 4.44, 7.092], [5.957, 8.286, 10.836], [9.86, 3.636, 5.692], [4.069, 10.345, 7.43], [7.302, 7.782, 10.04], [8.476, 1.302, 16.285], [6.883, 3.854, 9.487], [5.962, 7.72, 12.324], [3.89, 1.062, 5.088], [5.192, 7.603, 5.876], [5.926, 0.978, 10.789], [9.933, 6.724, 11.706], [3.206, 5.81, 8.948], [1.654, 6.392, 9.07], [2.062, 2.992, 5.441], [9.553, 6.292, 5.85], [6.739, 4.906, 8.249], [4.602, 10.347, 5.885], [10.162, 10.208, 6.318], [0.714, 2.523, 7.628], [4.682, 3.587, 5.004], [3.867, 2.398, 7.346], [5.178, 10.484, 14.609], [0.924, 5.297, 10.04], [0.279, 1.008, 5.52], [8.979, 2.373, 8.976], [8.42, 8.565, 9.165], [3.622, 2.554, 5.727], [1.735, 7.838, 9.79], [4.842, 1.554, 11.798], [4.569, 0.758, 15.9], [6.201, 0.14, 6.053], [4.479, 6.776, 8.72], [2.176, 8.361, 11.418], [0.49, 1.137, 10.03], [4.22, 1.172, 8.372], [2.982, 1.444, 9.365], [7.399, 4.626, 5.116], [4.439, 8.884, 5.178], [8.222, 4.952, 7.563], [5.248, 6.187, 5.081], [5.566, 1.276, 9.202], [1.017, 6.368, 7.557], [5.783, 4.693, 5.499], [9.318, 7.638, 8.185], [0.775, 8.917, 12.156], [0.757, 5.746, 11.63], [2.061, 1.756, 11.824], [2.014, 0.862, 10.51], [8.773, 8.781, 12.91], [8.778, 4.847, 6.016], [6.065, 9.89, 10.96], [7.301, 9.563, 6.555], [8.658, 9.953, 5.777], [9.871, 2.156, 15.937], [3.332, 8.559, 12.653], [10.303, 7.266, 6.941], [7.395, 1.649, 10.94], [10.142, 0.188, 7.872], [4.367, 7.405, 7.246], [8.067, 2.958, 10.2], [7.586, 9.566, 8.158], [0.325, 8.695, 6.287], [10.347, 1.604, 8.639], [0.586, 2.57, 6.012], [8.817, 3.718, 11.365], [6.732, 8.081, 6.153], [9.42, 9.092, 10.326], [4.626, 7.88, 9.93], [8.701, 9.684, 21.588], [5.201, 6.961, 21.788], [1.702, 8.435, 23.173], [7.047, 5.772, 20.0], [3.443, 2.039, 23.597], [10.448, 0.598, 22.067], [5.194, 4.431, 21.591], [10.448, 5.847, 22.074], [10.355, 5.048, 15.268], [5.204, 8.434, 23.178], [10.095, 3.736, 18.277], [10.183, 8.33, 19.046], [6.949, 0.597, 22.074], [3.374, 6.057, 19.957], [6.947, 2.036, 23.602], [8.641, 0.223, 17.469], [10.451, 9.73, 23.54], [1.699, 6.96, 21.786], [8.528, 5.967, 17.623], [8.683, 6.817, 19.427], [1.698, 1.711, 21.781], [7.218, 0.654, 19.919], [8.695, 3.183, 23.178], [1.683, 10.536, 19.172], [2.618, 8.711, 18.861], [1.808, 1.903, 18.316], [6.584, 6.506, 16.464], [4.696, 2.362, 15.735], [1.696, 3.182, 23.175], [6.954, 9.73, 23.551], [1.876, 3.604, 16.489], [7.481, 8.429, 19.307], [3.451, 7.291, 23.597], [1.534, 5.992, 17.894], [3.478, 0.436, 19.948], [1.379, 1.518, 16.358], [4.15, 6.746, 13.428], [5.411, 2.832, 17.605], [10.448, 2.036, 23.598], [3.449, 5.847, 22.072], [8.7, 6.961, 21.786], [5.186, 5.308, 19.194], [1.66, 7.104, 19.486], [8.698, 1.714, 21.785], [1.547, 4.299, 14.627], [5.429, 7.086, 18.133], [3.453, 9.733, 23.549], [10.452, 7.288, 23.602], [0.915, 10.285, 17.218], [8.727, 9.965, 19.316], [5.206, 9.681, 21.592], [5.199, 1.71, 21.788], [5.767, 4.753, 17.243], [8.702, 8.434, 23.175], [6.948, 5.846, 22.076], [10.446, 5.966, 20.04], [7.83, 8.022, 15.98], [3.448, 0.597, 22.071], [6.939, 4.479, 23.552], [1.705, 9.682, 21.588], [7.615, 2.581, 16.938], [5.195, 3.185, 23.177], [3.795, 3.778, 18.543], [10.343, 0.615, 19.952], [1.746, 4.009, 18.393], [8.69, 4.433, 21.594], [6.953, 7.287, 23.603], [1.696, 4.432, 21.592], [9.022, 4.282, 16.527], [10.441, 4.479, 23.548], [3.444, 4.482, 23.549], [1.572, 2.226, 14.33], [3.552, 3.808, 11.036], [10.429, 7.944, 16.366], [9.905, 1.822, 12.894], [8.405, 2.888, 19.682], [6.988, 9.134, 14.275], [2.809, 5.767, 14.5], [4.87, 5.255, 12.446], [5.169, 0.498, 17.392], [6.29, 3.343, 19.312], [2.985, 0.392, 15.664], [0.861, 4.485, 12.6], [7.48, 5.491, 12.841], [2.106, 6.664, 11.896], [3.31, 0.408, 13.253], [5.48, 7.12, 14.872], [5.104, 9.347, 19.2], [7.601, 5.059, 15.332], [8.064, 0.661, 14.875]]}, "notes_on_the_results": {"known_limit": "Where our DFT code holds a lanthanide's 4f shell in the core, it uses pslibrary's PAW files with an added f projector. That projector was set by agreement with VASP, so a repeat in VASP isn't wholly independent. "}, "run_times": ["melt and quench of 2 cells with the learned potential PET-MAD, 64 runs (162 atoms): 2,136 to 4,537 s each on 4 vCPUs (AMD EPYC, Intel Xeon).", "r²SCAN relaxation in our DFT code, 128 runs (162 atoms): 134 to 1,223 s each on 16 vCPUs (AMD EPYC, Intel Xeon).", "HSE06 single point in our DFT code, 4 runs (162 atoms): 414 to 756 s each on 16 vCPUs (AMD EPYC, Intel Xeon)."]}